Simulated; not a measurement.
{"series": "(Cp)* → cyclo[CCHCHCHCH]* + H* (Cp is cyclopentadienyl, C5H5) on CoSi(100)", "what_changes": "the layer that covers the face", "about": "These values are gathered from the members' own records, and the series may have further members that aren't given here. A pair of members is compared in the methods that have both. The methods disagree on it if two put it in opposite orders, each by more than any stated margin, and it's otherwise too close to tell if one is within that margin. Signs are counted likewise. A percentage is null where the mean size is within the margin. Agreement between methods doesn't show that they're right.", "quantities": [{"quantity": "the top above the reactants, in eV", "methods_and_checks": ["Plane-wave PAW DFT. rev-vdW-DF2 made the structures and vibrations, from starts that learned potentials proposed, and r²SCAN+rVV10, optB88-vdW and RPBE are single points on those structures. optB88-vdW is close kin to rev-vdW-DF2, so their agreement shows little. RPBE has no dispersion, so it binds large fragments too weakly, to the slab and to each other. A star marks what is adsorbed. Energies are electronic, with no zero-point energy unless they say so. PET-MAD ran with D3 dispersion. A covered cell keeps its whole layer, and no barrier to getting through that is counted. Against 15 barriers of small molecules on Ru, Rh, Ir and NiAl, derived from measurements (three are those of functionals that match molecular beams, one of them RPBE), the mean absolute error was 0.41 eV (46% of the mean size) in rev-vdW-DF2, 0.50 (55%) in r²SCAN+rVV10, 0.35 (39%) in optB88-vdW and 0.16 (18%) in RPBE. On average rev-vdW-DF2 put the 7 from the gas 0.56 eV (77%) too low, the 5 splittings on the surface 0.29 eV (31%) too low and the 3 recombinations 0.28 eV (22%) too high. In rev-vdW-DF2, 29 differences between them of over 0.2 eV (0.87 on average) were 58% off, and 86% had the right sign. So rev-vdW-DF2 missed our pass mark (0.2 eV and 25%, with differences under 50% off and 85% right in sign). RPBE met it. Trends between faces are barely tested. No measured case had a halogen, a precursor or a large ligand, or was on Mo or a silicide. That check is of clean faces. Among spectators only two values were checked, water's binding among O on Ru and CO's barrier to burning among O on Rh (with 0.44 of a layer, against the measured 0.5), and the mean absolute error was 0.18 eV (20% of the mean size) in rev-vdW-DF2, 0.33 (37%) in r²SCAN+rVV10, 0.18 (21%) in optB88-vdW and 0.27 (30%) in RPBE. These are too few for a pass."], "members": [{"member": "none", "rev-vdW-DF2": 1.12, "r²SCAN+rVV10": 1.03, "optB88-vdW": 1.32, "RPBE": 1.47}, {"member": "Si*, 18 in the cell, or 15.4 a nm²", "note": "Its own record lists doubts. ", "rev-vdW-DF2": 1.73, "r²SCAN+rVV10": 1.84, "optB88-vdW": 1.72, "RPBE": 1.74}], "agreement": {"margin": 0.05, "all methods but RPBE": {"on_each_member's_sign": {"agree": 2, "disagree": 0}, "on_each_pair's_order": {"agree": 1, "disagree": 0}}, "all methods": {"on_each_member's_sign": {"agree": 2, "disagree": 0}, "on_each_pair's_order": {"agree": 1, "disagree": 0}}, "r²SCAN+rVV10 against rev-vdW-DF2": {"on_each_member's_sign": {"agree": 2, "disagree": 0}, "on_each_pair's_order": {"agree": 1, "disagree": 0}, "mean_difference": 0.01, "mean_absolute_difference_as_percent_of_the_mean_size": 7.0, "mean_absolute_difference_in_changes_between_members_as_percent_of_their_mean_size": 32.8}, "optB88-vdW against rev-vdW-DF2": {"on_each_member's_sign": {"agree": 2, "disagree": 0}, "on_each_pair's_order": {"agree": 1, "disagree": 0}, "mean_difference": 0.095, "mean_absolute_difference_as_percent_of_the_mean_size": 7.4, "mean_absolute_difference_in_changes_between_members_as_percent_of_their_mean_size": 34.4}, "RPBE against rev-vdW-DF2": {"on_each_member's_sign": {"agree": 2, "disagree": 0}, "on_each_pair's_order": {"agree": 1, "disagree": 0}, "mean_difference": 0.18, "mean_absolute_difference_as_percent_of_the_mean_size": 12.6, "mean_absolute_difference_in_changes_between_members_as_percent_of_their_mean_size": 55.7}}}]}